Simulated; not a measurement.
{"subject": "Diffusion of one Cr adatom on bare α-Al₂O₃(0001)", "series": ["Adatoms on bare α-Al₂O₃(0001), in which the adatom changes", "Cr adatoms on bare faces of compounds and semiconductors, in which the substrate changes"], "substrate": "The cell has Al₅₆O₈₄ and one adatom, in 12.58 × 12.58 Å at 120°, and is 22.3 Å high. The slab was cut from the bulk crystal, with 4 Al–O₃–Al layers, of which the lowest is held. Its back is bare. Its lattice constants are r²SCAN+rVV10's. The clean slab was relaxed in each semilocal method, also from one random shake, which found nothing lower by over 0.02 eV.", "method": {"r²SCAN+rVV10": "Plane-wave PAW in the DFT code, with a cutoff of 570 eV (the middle of a smooth one), 2 × 2 k-points centred on Γ, Gaussian smearing of 0.01 eV extrapolated to zero, and a dipole correction. Spin is collinear, with a free moment. Each site and saddle is converged to 0.03 eV/Å on DFT's own forces, and each saddle's DFT curvature along its path is negative or nearly zero, unless a doubt says otherwise. Forces had an SCF tolerance of 1e-6 eV an atom, which is looser than the default. Each energy had the default, and the program's search for lower electronic states.", "rev-vdW-DF2": "Converged in the same way in the same cell, with a cutoff of 510 eV. r²SCAN+rVV10's points didn't give its barriers, so it had a search of its own, from those paths.", "PBEsol": "Converged in the same way in the same cell, with a cutoff of 510 eV. Its points began at r²SCAN+rVV10's, and it had no search of its own for other sites or paths.", "HSE06+D3(BJ)": "Single points on r²SCAN+rVV10's structures, at 510 eV, with the search for lower electronic states. D3 has its published weights, under which its coefficients can jump along a path, so the barriers are HSE06's without it. Only each route's highest saddle was repeated.", "search": "The learned potential PET-OMat-S v1.0.0, corrected to this case's 299 r²SCAN+rVV10 points, proposed the structures. From 11 unlike places it found 8 sites and traced 20 paths between sites. Exchange with the surface's atoms isn't covered. Every energy here is DFT's, but which sites a saddle joins, and the stability of each point in other directions, rest on that corrected potential. Its last rounds also let routes stop at minima beneath the surface that lie above the lowest site, and those then count among its sites.", "left_out": "The energies have no zero-point or thermal part, and no spin–orbit coupling. The cell is neutral, and the surface has no defects but those named."}, "known_errors": ["Against 87 measured barriers on flat faces, mostly of metals, r²SCAN+rVV10's median error is 26% (0.08 eV), more often too high than too low, which misses our mark of 20%. Between cases that share an adatom or a substrate and differ by over 0.1 eV, it has the right order in 169 of 186 pairs, with a mean error of 47% of the mean difference. The measurements have errors too, and those of different laboratories sometimes differ severalfold. Only 9 of them aren't on metals (Ge(001), Si(001), TiO2(110), graphene), and there the median error is 31% (0.09 eV), or 26% in PBEsol.", "Against 26 measured adsorption energies of metal atoms, nearly all on metals, r²SCAN+rVV10's median error is 26% (0.53 eV; always guessing the measured median gives 15%), and it binds too strongly in 21. That misses our mark of 10%.", "A harder search from other starts, begun on another potential, was made for 19 random cases of this sort (4 slower ones, on the less symmetric faces above all, had not ended, and may do worse). It changed 1 of 18 barriers by over 0.03 eV (+0.12 eV), and 3 more had a value in only one of the searches. Rearranged structures are only met by chance, and it met one over 0.1 eV below the usual search's lowest in 4 of those cases. In one its lowest site was 0.1 eV (3%) lower.", "Thicker or wider slabs of this sort weren't tried with an adatom."], "meanings": "An adsorption energy is from the clean slab and the free atom, and is negative where the atom binds. A barrier for hopping is the highest saddle on the lowest route that was found from the adatom's lowest site to a copy of it, less that site's energy. A structure counts as rearranged, and not as a site, if an atom of the slab has left its place, or if the adatom lies over 2 Å below where it would touch the slab from above (by covalent radii).", "doubts": ["Some of these results are doubtful; see the notes after them."], "energies_eV": {"adsorption energy": {"r²SCAN+rVV10": -1.561, "rev-vdW-DF2": -1.475, "PBEsol": -1.432, "HSE06+D3(BJ)": -1.168}}, "not_found": ["rev-vdW-DF2 has no barrier for hopping in the easiest direction, as it didn't converge on a saddle at the top of the path.", "The barrier for hopping in the easiest direction isn't given in r²SCAN+rVV10, PBEsol and HSE06, as r²SCAN+rVV10's lowest route runs below the site from which it starts, by 0.81 eV on the corrected potential (though DFT converged no well as deep), so the atom may be trapped on the way. That route's top lies 0.51, 0.51 and 0.30 eV above the site."], "agreement_between_methods": ["The adsorption energy spans 0.393 eV among these 4 methods, or 28% of their mean size.", "They agree on the sign of each energy that more than one of them gives."], "sites_and_saddles_in_r²SCAN+rVV10": {"lowest site": {"nearest_neighbours_A": "3 O at 2.10, 1 Al at 2.82, 3 Al at 2.95", "height_over_the_clean_slab's_outermost_atom_A": 1.33, "most_displaced_atom_of_the_slab": "Al, by 0.28 Å", "adatom's_Bader_charge_e": 0.53, "adatom's_Hirshfeld_moment_muB": 4.74, "cell's_moment_muB": 6.0, "highest_filled_and_lowest_empty_level_at_the_sampled_k_points_from_the_vacuum_eV": {"r²SCAN+rVV10": [-4.37, -2.72], "HSE06+D3(BJ)": [-4.38, -2.45]}, "atoms_around_the_adatom_A": "Cr 0.00 0.00 0.00; O -0.24 1.46 -1.49; O 1.38 -0.52 -1.49; O -1.14 -0.94 -1.49; Al 0.00 0.00 -2.82; Al -1.81 2.07 -1.06; Al -0.89 -2.61 -1.06; Al 2.70 0.53 -1.06; O -3.07 1.01 -1.50; O 2.41 2.15 -1.50; O 0.66 -3.17 -1.50; Al 0.91 2.59 -2.36; Al -2.70 -0.51 -2.36; Al 1.79 -2.08 -2.36; O 1.18 1.15 -3.66; O -1.58 0.44 -3.66; O 0.41 -1.59 -3.66"}, "saddle of the hop, whose barrier isn't given": {"energy_over_the_lowest_site_eV": 0.513, "nearest_neighbours_A": "1 O at 2.17, 1 O at 2.27, 1 O at 2.29, 1 Al at 2.66, 1 Al at 2.88, 1 Al at 3.01", "height_over_the_clean_slab's_outermost_atom_A": 1.51, "most_displaced_atom_of_the_slab": "Al, by 0.34 Å", "adatom's_Bader_charge_e": 0.51, "adatom's_Hirshfeld_moment_muB": 4.93, "cell's_moment_muB": 6.0, "highest_filled_and_lowest_empty_level_at_the_sampled_k_points_from_the_vacuum_eV": {"r²SCAN+rVV10": [-4.12, -2.89], "HSE06+D3(BJ)": [-4.29, -2.45]}, "adatom's_rough_share_of_the_motion_along_the_path": 0.13, "atoms_around_the_adatom_A": "Cr 0.00 0.00 0.00; O 1.40 -0.34 -1.63; O -0.44 1.55 -1.60; O -1.20 -0.98 -1.69; Al -0.08 0.07 -2.65; Al 1.71 -2.00 -1.19; Al -2.75 -0.42 -1.17; Al 0.82 2.71 -1.79; O 0.45 -3.03 -1.68; O 2.39 2.09 -1.67; O -3.03 1.20 -1.66; Al -0.96 -2.50 -2.81; Al 2.65 0.61 -2.79; Al -1.89 2.14 -2.78; O 1.06 1.09 -3.78; O 0.21 -1.35 -3.84; O -1.45 0.59 -3.83"}, "other site 1": {"energy_over_the_lowest_site_eV": 0.5, "nearest_neighbours_A": "1 O at 2.22, 2 O at 2.23, 1 Al at 2.65, 1 Al at 3.00, 1 Al at 3.02, 1 Al at 3.03", "height_over_the_clean_slab's_outermost_atom_A": 1.49, "most_displaced_atom_of_the_slab": "Al, by 0.25 Å", "adatom's_Bader_charge_e": 0.41, "adatom's_Hirshfeld_moment_muB": 4.95, "cell's_moment_muB": 6.0, "highest_filled_and_lowest_empty_level_at_the_sampled_k_points_from_the_vacuum_eV": {"r²SCAN+rVV10": [-4.2, -2.71]}, "atoms_around_the_adatom_A": "Cr 0.00 0.00 0.00; O 1.46 -0.41 -1.62; O -0.38 1.49 -1.61; O -1.11 -1.05 -1.62; Al -0.01 0.01 -2.65; Al 1.78 -2.07 -1.24; Al -2.71 -0.50 -1.25; Al 0.90 2.60 -1.27; O 0.50 -3.11 -1.65; O 2.44 2.01 -1.65; O -2.97 1.13 -1.65; Al 2.69 0.54 -2.79; Al -0.90 -2.59 -2.79; Al -1.82 2.08 -2.79; O 0.26 -1.44 -3.81; O 1.11 0.97 -3.81; O -1.40 0.51 -3.81"}}, "in_the_other_searches": {"rev-vdW-DF2": {"lowest site": {"nearest_neighbours_A": "3 O at 2.09, 1 Al at 2.83, 3 Al at 2.95", "size_of_the_adatom's_moment_muB": 4.65}}}, "clean_surface": {"band_edges_on_a_Γ_centred_3x3_mesh_from_the_vacuum_eV": {"r²SCAN+rVV10": [-6.64, -1.28], "HSE06+D3(BJ)": [-7.36, -1.19]}, "the_same_at_the_k_points_of_the_adatom's_runs,_which_can_miss_the_edges": {"r²SCAN+rVV10": [-6.65, -1.28], "HSE06+D3(BJ)": [-7.36, -1.19]}}, "free_atom": {"moment_muB": {"r²SCAN+rVV10": 6.0, "rev-vdW-DF2": 6.0, "PBEsol": 6.0, "HSE06+D3(BJ)": 6.0}}, "notes_on_the_results": {"doubts": ["The search in r²SCAN+rVV10 ended with a site or path that DFT hadn't converged and that might change a barrier."]}, "run_times": ["r²SCAN+rVV10 relaxation of a clean slab (140 atoms): 122 s on 16 vCPUs (AMD EPYC).", "search for sites and paths on the learned potential PET-OMat-S v1.0.0 (141 atoms): 346 s on 16 vCPUs (AMD EPYC).", "r²SCAN+rVV10 single points that steer the search in the DFT code, 20 runs (141 atoms): 224 to 1,240 s each on 16 vCPUs (AMD EPYC, AMD EPYC 9755, Intel Xeon).", "search for sites and paths on the learned potential PET-OMat-S v1.0.0, corrected to the DFT points so far, 35 runs (141 atoms): 199 to 19,650 s each on 16 vCPUs (AMD EPYC, Intel Xeon).", "r²SCAN+rVV10 single points that steer the search in the DFT code, 18 runs (141 atoms): 13 to 25 s each on one H100.", "r²SCAN+rVV10 points that settle a minimum, and its search for lower states, in the DFT code, 6 runs (141 atoms): 56 to 118 s each on one H100.", "r²SCAN+rVV10 points that settle a saddle, and its search for lower states, in the DFT code, 21 runs (141 atoms): 59 to 300 s each on one H100.", "r²SCAN+rVV10 single point of a clean slab, with the search for lower states, in the DFT code (140 atoms): 86 s on 16 vCPUs (AMD EPYC).", "r²SCAN+rVV10 states of a free atom in the DFT code (1 atoms): 37 s on 8 vCPUs (AMD EPYC).", "r²SCAN+rVV10 single point of a clean slab, for its band edges, in the DFT code (140 atoms): 7 s on one H200.", "rev-vdW-DF2 relaxation of a clean slab, 2 runs (140 atoms): 38 to 156 s each on 16 vCPUs (AMD EPYC).", "rev-vdW-DF2 single point of a clean slab, with the search for lower states, in the DFT code (140 atoms): 111 s on 16 vCPUs (AMD EPYC).", "rev-vdW-DF2 states of a free atom in the DFT code (1 atoms): 26 s on 8 vCPUs (AMD EPYC).", "rev-vdW-DF2 points that settle a minimum, and its search for lower states, in the DFT code, 5 runs (141 atoms): 42 to 143 s each on one H100.", "rev-vdW-DF2 points that settle a saddle, and its search for lower states, in the DFT code, 13 runs (141 atoms): 42 to 277 s each on one H100.", "rev-vdW-DF2 single points that steer the search in the DFT code, 16 runs (141 atoms): 12 to 26 s each on one H100.", "PBEsol relaxation of a clean slab, 2 runs (140 atoms): 20 to 128 s each on 16 vCPUs (AMD EPYC).", "PBEsol single point of a clean slab, with the search for lower states, in the DFT code (140 atoms): 84 s on 16 vCPUs (AMD EPYC).", "PBEsol states of a free atom in the DFT code (1 atoms): 13 s on 8 vCPUs (AMD EPYC).", "PBEsol points that settle a minimum, and its search for lower states, in the DFT code, 2 runs (141 atoms): 48 to 58 s each on one H100.", "PBEsol points that settle a saddle, and its search for lower states, in the DFT code (141 atoms): 121 s on one H100.", "HSE06+D3(BJ) single point of a clean slab, with the search for lower states, in the DFT code (140 atoms): 36 s on one H200.", "HSE06+D3(BJ) states of a free atom in the DFT code (1 atoms): 27 s on 8 vCPUs (AMD EPYC).", "HSE06+D3(BJ) single point of a clean slab, for its band edges, in the DFT code (140 atoms): 9 s on one H200.", "HSE06+D3(BJ) single points, with the search for lower states, in the DFT code (141 atoms): 102 s on one H100."]}